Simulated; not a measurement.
{"film": "amorphous In–Zn oxide (In:Zn = 2:1)", "defect": "one added O", "series": "Added O atoms in amorphous In–Zn oxide (In:Zn = 2:1), from site to site", "method": "Plane-wave PAW DFT in our DFT code, at the one k-point (¼, ¼, ¼) and at the film's own fixed lattice. r²SCAN found the structures, with the middle of a smooth cutoff at 330 eV in the searches and then at 540 eV. HSE06, DD-PBE0 and HISS are single points at those structures, at 510 eV. DD-PBE0 has 1/ε∞ = 0.246 of exact exchange, by the film's calculated ε∞, and HISS is a double range-separated hybrid. An even number of electrons was relaxed without spin, and then tested for a lower magnetic state in r²SCAN, but in the hybrids only at a peroxide's saddles with a narrow gap. \"HSE06, relaxed\" is no single point, but has each structure converged again in HSE06. At each charge DFT relaxed starting structures about the site. Where a first round of those gave a form of the wanted sort, with an even number of electrons, a learned potential proposed more. The lowest form of that sort was taken, which needn't be the lowest in the cell. Where hops were searched, it then settled, step by step, into any lower minimum that it reaches with its charge kept, either over less than 0.2 eV or, if that minimum is no hop away, by a way no higher than its lowest hop. The film wasn't annealed about it. At −2 the added O is an oxide ion like the rest, and is taken to be the one that is left over when all O are matched to the perfect film's sites by the least movement. At 0 two O are bonded, as a peroxide. The first starts lay within about 3.5 Å of the chosen O, and were followed wherever they relaxed to. The charge −1, which has one hole within 4.2 Å of the added O, was searched from their forms. A single hole counts as trapped if two atoms have at least 0.45 of its spin in r²SCAN, by Hirshfeld's moments. r²SCAN tends to spread a hole, and to distort the film too little about it. It may find none where a hybrid would, and the hybrids' single points may bind one too weakly. That, or a missed form, would make the correlation energy U too low. So a hole was also relaxed in HSE06 directly, with the metals pushed back from one O near the defect, and the spin set there. It began from r²SCAN's lowest minimum, or from the form with no hole, and r²SCAN's starts may include its result. In \"HSE06, relaxed\", levels and comparisons between sites take the lower of the two forms, unless that hole went over 4.2 Å away. Where it's over 0.1 eV the lower, those comparisons leave out the other methods' values that involve this charge, as a film's means always do. They leave out those values in every method where HSE06's hole didn't stay at the defect, and r²SCAN's lies over 0.2 eV above one that spread or went elsewhere. A formation energy has the Fermi level at the same method's conduction edge, counts O from ½O₂ at rest, and has Kumagai and Oba's correction for a charge's images. A level (q/q′) is the Fermi level at which those charges' lowest forms tie. Unless they say otherwise, levels are counted from the same method's conduction edge in the perfect cell, with its atoms at rest, so a positive one is in the band. The valence edge is that cell's highest filled level, and a level under it means that the holes would rather be in the band. Two charges' forms may lie at different places, and what is calculated from both then includes the energy of that move. The edges are from a 2×2×2 mesh through Γ. Electrons that spread over more than a quarter of the atoms are the band's, and give no value. Atoms' charges and spins, lengths and harmonic wavenumbers are r²SCAN's, the last with all but the defect's own atoms held. A free energy adds the ideal gases, those atoms' modes and an O₂'s spin states, less the chosen O's three modes for each O of the film that those atoms include or replace, and no other change in the film's vibrations or edges. To see whether the glass itself had relaxed, each of r²SCAN's forms was undone and relaxed, which can miss a gain. A form one hop away wasn't, and may include one. It's the end of a hop that was recorded, and others may end lower. In, Ga and Zn count as bonded to O, F or N within 2.65, 2.35 and 2.5 Å, and to Cl within 0.35 more. Two anions are bonded within 2.1 Å, or 2.3 with Cl. A metal's count of O leaves out an added O₂. Its bond to O is broken or made if it passes that length by 0.15 Å on both sides. Coordinates are in Å from the middle of the defect's anions, or from the O that has most of a lone hole, as are a form's distances to the chosen site and to other forms. The film's change leaves out any atom that is added or taken out, with its bonds.", "film's_making": "The film is modelled by 8 cubic, periodic and stoichiometric cells of 168 atoms, with no surface and no hydrogen of their own. A learned potential cooled each from a melt, at 30 K/ps from 1,900 to 700 K, at no pressure. Most compositions were cooled more slowly, but those like this one then tend to crystallise. r²SCAN relaxed the cells to zero pressure, though a cube keeps a shear stress of about 1 GPa, and aged them: it put a vacancy (neutral, and +2) or a proton at each O, or a hydride beside each metal atom, relaxed, undid that and relaxed again, and kept any form that was over 0.04 eV lower with no O–O or metal–metal bond. A wider search can still find lower ones. A sputtered or ALD film isn't made so, and its structure may differ.", "known_errors": "At 30 sites of ten such defects in three compositions, r²SCAN's search was repeated with up to twice the starts and other random shakes. Of their 55 forms, 51 kept their energy within 0.05 eV. The other four differed by 0.3 to 0.5 eV (20 to 35% of r²SCAN's mean gap), two each way, so a search can miss a lower form. In cells four times as large, relaxed again in r²SCAN at the lower cutoff and with no new search, 55 formation energies moved by 0.13 eV, and 39 levels by 0.12 (root mean squares; both about 9% of that gap). Those of charged added O, of two holes and of two trapped electrons moved by up to 0.5. At the same structures, 16 r²SCAN levels differed in VASP by 0.04 eV, and 47 formation energies by 0.08 (root mean squares; 3 and 6% of that gap). From each method's conduction edge, 27 two-electron levels of added O, and of N, F or Cl in an O's place, lay on average 0.60 eV higher in r²SCAN than in the RPA with G₀W₀'s edge, and 0.42 higher in HSE06 (20 and 14% of G₀W₀'s gap). DD-PBE0's and HISS's differed from the RPA's by 2 and 4% of it (root mean squares).", "lab_check": "No energy or level of this defect in an amorphous film was compared with a measurement, so those and their trends with composition are unchecked. We found no sound measured energy of a peroxide of In, Ga or Zn. In crystals, the enthalpies of making Li₂O₂, SrO₂ and BaO₂ from their metals' oxides and O₂ were compared with measured ones, at 298 K and with r²SCAN's harmonic modes. HSE06's were too high by 0.29 eV for each added O (a root mean square; 49% of their size), which misses our bar of 0.2 eV, DD-PBE0's by 49%, HISS's by 41% and r²SCAN's by 27%. HSE06's changes between metals were off by 17% of the measured changes, within our bar of 50%. HSE06's gap of amorphous InGaZnO₄ is 21% under measured ones, and DD-PBE0's and HISS's are 8 to 9% over.", "cell": {"atoms": "In48 Zn24 O96", "side_Å": 13.02, "film's_density_g/cm³": 6.48}, "site": "cell 4, site 82, an O that was chosen at random, apart from its cell's others, though its defect then led to a lower form of the cell", "cell's_gap_eV": {"r²SCAN": 0.94, "HSE06": 1.97, "DD-PBE0": 2.62, "HISS": 2.85, "HSE06, relaxed": 2.03}, "calculated_static_permittivity_in_the_correction": 14.2, "charges": [{"charge": "0", "starting_structures": "45", "it_is": "a peroxide ion", "bonds": ["O–O at 1.464 Å"], "its_anions": [{"atom": "O", "its_metals_(and_how_many_O_each_has)": "In at 2.26 Å (6 O), In at 2.31 Å (6 O), In at 2.34 Å (6 O)", "Bader_charge_e": -0.73}, {"atom": "O", "its_metals_(and_how_many_O_each_has)": "In at 2.22 Å (6 O), In at 2.33 Å (6 O), Zn at 2.47 Å (6 O)", "Bader_charge_e": -0.69}], "from_the_chosen_site_Å": 3.19, "film's_change": {"furthest_move": "O by 0.29 Å", "bonds_broken": "1 In–O"}, "atoms_within_3.5_Å_xyz": "O -0.48 0.45 0.32; O 0.48 -0.45 -0.32; In 0.99 -2.00 1.17; In 0.79 1.73 1.77; In -1.94 1.29 -1.17; O 1.75 -0.22 2.11; In -2.01 -0.28 1.94; In -0.01 -1.82 -2.15; Zn 2.81 0.16 0.19; O 2.06 1.93 -0.14; O -1.62 -0.46 -2.31; O -0.98 -2.05 2.10; O -0.12 2.25 -2.29; O 0.29 -3.19 -0.51; O -1.23 1.78 2.42; O 1.49 -0.42 -2.91; O 2.83 -1.81 -0.10; O -3.18 0.99 0.67", "its_own_atoms'_wavenumbers_cm⁻¹": [907, 451, 370, 360, 305, 248], "formation_energy_eV": {"r²SCAN": 0.37, "HSE06": 0.54, "DD-PBE0": 0.53, "HISS": 0.41, "HSE06, relaxed": 0.55}, "to_add_for_a_free_energy_eV": {"against": "0.2 bar of O₂"}}, {"charge": "−1", "starting_structures": "16, of which 14 trapped their charge on other atoms", "its_anions": [{"atom": "O", "its_metals_(and_how_many_O_each_has)": "Zn at 1.97 Å (4 O), Zn at 2.05 Å (4 O), In at 2.16 Å (6 O)", "Bader_charge_e": -0.97, "spin": 0.54}], "atoms_with_at_least_0.1_of_the_hole's_spin": [{"atom": "O", "its_metals_(and_how_many_O_each_has)": "Zn at 1.97 Å (4 O), Zn at 2.05 Å (4 O), In at 2.16 Å (6 O)", "Bader_charge_e": -0.97, "spin": 0.54, "is_the_defect's_own_atom": true}, {"atom": "O", "its_metals_(and_how_many_O_each_has)": "Zn at 2.03 Å (4 O), Zn at 2.07 Å (4 O), Zn at 2.13 Å (4 O), In at 2.16 Å (6 O)", "Bader_charge_e": -1.11, "spin": 0.34, "from_the_first_Å": 2.33, "is_the_defect's_own_atom": false}], "from_the_chosen_site_Å": 7.56, "film's_change": {"furthest_move": "O by 0.95 Å", "move_over_0.5_Å": "1 O and 1 Zn", "bonds_broken": "1 Zn–O", "bonds_made": "1 In–O"}, "atoms_within_3.5_Å_xyz": "O 0.00 0.00 0.00; Zn 1.19 0.63 -1.44; Zn -1.42 1.31 0.69; In 0.70 -1.67 1.18; O 0.39 1.73 1.51; O -2.76 -0.13 0.53; O -0.27 1.37 -2.55; Zn 2.42 1.19 1.18; O -1.15 -2.70 0.51; O -0.48 -0.99 2.86; O 2.62 -0.69 1.47; O 2.20 2.08 -0.59; O 2.32 -0.81 -2.11; In -2.52 -1.89 -0.86; Zn 0.82 3.28 0.21; O -1.07 -2.17 -2.47", "formation_energy_eV": {"r²SCAN": -0.08, "HSE06": 0.24, "DD-PBE0": -0.06, "HISS": -0.13, "HSE06, relaxed": 0.19}, "of_which_the_images'_correction_in_r²SCAN_eV": 0.06, "the_hole_as_it_relaxed_in_HSE06_directly,_with_that_method's_lengths_and_spins": {"its_anions": [{"atom": "O", "its_metals_(and_how_many_O_each_has)": "Zn at 1.98 Å (4 O), Zn at 2.16 Å (5 O), In at 2.17 Å (6 O)", "spin": 0.67}], "atoms_with_at_least_0.1_of_the_hole's_spin": [{"atom": "O", "its_metals_(and_how_many_O_each_has)": "Zn at 1.98 Å (4 O), Zn at 2.16 Å (5 O), In at 2.17 Å (6 O)", "spin": 0.67, "is_the_defect's_own_atom": true}, {"atom": "O", "its_metals_(and_how_many_O_each_has)": "Zn at 2.02 Å (5 O), Zn at 2.08 Å (4 O), Zn at 2.12 Å (4 O), In at 2.14 Å (6 O)", "spin": 0.28, "from_the_first_Å": 2.29, "is_the_defect's_own_atom": false}], "from_the_chosen_site_Å": 7.56, "from_the_other_charges'_forms_Å": {"0": 5.2, "−2": 0.4}, "film's_change": {"furthest_move": "O by 0.92 Å", "move_over_0.5_Å": "1 O and 1 Zn", "bonds_broken": "1 Zn–O", "bonds_made": "1 In–O"}, "formation_energy_eV": {"HSE06, relaxed": 0.19}}}, {"charge": "−2", "starting_structures": "49", "it_is": "an oxide ion", "its_anions": [{"atom": "O", "its_metals_(and_how_many_O_each_has)": "Zn at 1.95 Å (4 O), Zn at 2.07 Å (4 O), In at 2.18 Å (6 O), In at 2.19 Å (5 O)", "Bader_charge_e": -1.3}], "from_the_chosen_site_Å": 7.82, "film's_change": {"furthest_move": "O by 0.95 Å", "move_over_0.5_Å": "2 O, 1 In and 2 Zn", "bonds_broken": "2 In–O and 2 Zn–O", "bonds_made": "1 In–O"}, "atoms_within_3.5_Å_xyz": "O 0.00 0.00 0.00; Zn 1.31 0.82 -1.19; Zn -1.10 1.52 0.87; In 0.88 -1.43 1.39; In -1.69 -1.24 -0.63; O -2.59 0.15 0.79; O 0.56 2.04 1.81; O -0.94 -2.55 0.78; O -0.07 1.62 -2.38; O -0.77 -1.88 -2.43; O 2.49 -0.60 -1.88; O -0.31 -0.74 3.07; O 2.72 -0.43 1.70; Zn 2.53 1.46 1.45; O 2.34 2.29 -0.35", "its_own_atoms'_wavenumbers_cm⁻¹": [536, 410, 385], "formation_energy_eV": {"r²SCAN": -0.7, "HSE06": -0.77, "DD-PBE0": -1.36, "HISS": -1.72, "HSE06, relaxed": -0.85}, "of_which_the_images'_correction_in_r²SCAN_eV": 0.29, "to_add_for_a_free_energy_eV": {"against": "0.2 bar of O₂", "100 °C": 0.39}}], "between_the_charges'_forms_in_r²SCAN_Å": {"0 and −1": 5.2, "0 and −2": 5.0, "−1 and −2": 0.4}, "levels_from_the_conduction_edge_eV": {"(0/−2)": {"r²SCAN": -0.54, "HSE06": -0.66, "DD-PBE0": -0.94, "HISS": -1.07, "HSE06, relaxed": -0.7}, "(0/−1)": {"r²SCAN": -0.45, "HSE06": -0.3, "DD-PBE0": -0.59, "HISS": -0.54, "HSE06, relaxed": -0.36}, "(−1/−2)": {"r²SCAN": -0.62, "HSE06": -1.02, "DD-PBE0": -1.3, "HISS": -1.59, "HSE06, relaxed": -1.04}}, "those_levels_over_the_valence_edge_eV": {"(0/−2)": {"r²SCAN": 0.41, "HSE06": 1.31, "DD-PBE0": 1.67, "HISS": 1.79, "HSE06, relaxed": 1.33}, "(0/−1)": {"r²SCAN": 0.49, "HSE06": 1.67, "DD-PBE0": 2.03, "HISS": 2.31, "HSE06, relaxed": 1.67}, "(−1/−2)": {"r²SCAN": 0.32, "HSE06": 0.95, "DD-PBE0": 1.32, "HISS": 1.26, "HSE06, relaxed": 0.99}}, "correlation_energy_U,_the_second_electron's_level_less_the_first's_eV": {"r²SCAN": -0.17, "HSE06": -0.72, "DD-PBE0": -0.71, "HISS": -1.05, "HSE06, relaxed": -0.68}, "stablest_of_these_charges_at_the_conduction_edge,_before_any_hop": {"r²SCAN": "−2", "HSE06": "−2", "DD-PBE0": "−2", "HISS": "−2", "HSE06, relaxed": "−2"}, "those_methods_agree_on_it": true, "notes": ["Adding this defect and undoing it lowered the cell by 0.29 eV in r²SCAN, so the search began again from the lower cell, in which the chosen O may have moved, and all values are counted from that.", "At charge −2, a lower form was kept from the search before that. Its film's change may include the difference between the two cells.", "At charge −1, the film doesn't go back once the defect is undone, but in r²SCAN stays 0.14 eV over where it began.", "At charge −2, the film doesn't go back once the defect is undone, but in r²SCAN stays 0.14 eV over where it began."], "note_on_the_runs": "A run of rough relaxations has up to four, with the time of all and the steps of the longest.", "run_times": ["rough r²SCAN relaxations of a search, in our DFT code, 104 runs (168 to 169 atoms): 55 to 4,594 s each on 4 vCPUs (AMD EPYC, Intel Xeon).", "relaxations with a learned potential, and not DFT, 6 runs (169 atoms): 6 to 8 s each on one shared H100.", "r²SCAN relaxation and single point, in our DFT code, 10 runs (168 to 169 atoms): 150 to 862 s each on 8 vCPUs (AMD EPYC, Intel Xeon).", "single points in HSE06, DD-PBE0, HISS, with the search for lower states, in our DFT code, 6 runs (168 to 169 atoms): 41 to 150 s each on one H100.", "HSE06 relaxation and single point, in our DFT code, 8 runs (168 to 169 atoms): 23 to 63 s each on one H100.", "r²SCAN force constants by finite differences, in our DFT code, 3 runs (168 to 169 atoms): 189 to 389 s each on 8 vCPUs (AMD EPYC, Intel Xeon).", "the molecule O₂ in each method, in our DFT code (2 atoms): 246 s on 8 vCPUs (AMD EPYC).", "single points in r²SCAN, HSE06, DD-PBE0, HISS, with the search for lower states, in our DFT code (168 atoms): 130 s on one H100.", "single points in HSE06, with the search for lower states, in our DFT code (168 atoms): 43 s on one H100."]}